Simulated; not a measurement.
{"formula": "Ba2SrAu3", "space_group": "P-3m1", "property": "optical response and colour of a metal", "method": {"name": "r²SCAN", "program": "dft", "known_error": "In our tests on 21 metals, its reflectance near 633 nm missed the measured one by 4 percentage points in the median, but by 19 to 28 in copper, TiN and AuAl₂, and in an earlier test by 38 in VN."}, "notes": ["The spectrum is that of independent particles, without local fields or spin–orbit coupling. The free electrons' damping isn't calculated, but taken as 0.1 eV. The transitions between bands are smeared by 0.1 eV, and their lifetimes, which would smooth peaks and dips, are left out.", "A reflectance is a flat surface's at normal incidence, and the colour is that of its mirror reflection in daylight. They and ε are means over polarisations. The film is free-standing and has that mean ε, and the sunlight is AM1.5G. The sphere is far smaller than the wavelength, and a value for a range is a mean over photon energy. The dip is the lowest clear local minimum from 390 to 750 nm, and its place is only rough.", "r²SCAN puts the filled d bands of Au too high, so any transitions from them begin too low, in a true metal by some tenths of an eV.", "The lowest plasmon is taken as the first energy at which ε₁ rises through zero with an ε₂ under 2, or under 5 if that zero is sharp. The strongest peak of energy loss can lie far higher. Over 8 eV ε₁ often grazes zero, so the plasmon can be many eV wide, and another zero could have counted. Its energy hasn't been tested against measurement."], "structure": {"cell": {"a": 5.562, "c": 13.624}, "sites": [["Ba", "1a", 0, 0, 0], ["Ba", "1b", 0, 0, 0.5], ["Ba", "2d", "1/3", "2/3", 0.1698], ["Sr", "2d", "1/3", "2/3", 0.6636], ["Au", "2c", 0, 0, 0.255], ["Au", "2d", "1/3", "2/3", 0.4165], ["Au", "2d", "1/3", "2/3", 0.9106]], "relaxed_in": "r²SCAN", "starting_structure": "a calculated one from the Alexandria database"}, "values": {"unscreened_plasma_energy_of_free_electrons_eV": 4.03, "least_unscreened_plasma_energy_over_polarisations_eV": 3.9, "polarisation_of_plasmon_and_onset": "none, as they are those of the mean ε", "lowest_plasmon_eV": 9.2, "interband_onset_eV": null, "reflectance_percent": {"450 nm": 14, "550 nm": 43, "633 nm": 48, "650 nm": 48}, "permittivity_at_633_nm": {"ε1": -3.0, "ε2": 6.7}, "dip_in_reflectance": {"wavelength_nm": 440, "reflectance_percent": 13}, "interband_ε2": {"0.5 eV": 37, "0.75 eV": 10, "1 eV": 7.9, "1.25 eV": 6.8, "1.5 eV": 6.4, "2 eV": 6.3, "3 eV": 3.1, "5 eV": 5.6}, "plasmonic_quality_−ε1/ε2_at_633_nm": 0.45, "colour_CIELAB": {"L*": 71, "a*": -7, "b*": 35, "C*": 36}, "sunlight_absorbed_by_an_opaque_piece_percent": 44, "daylight_through_a_10_nm_film_percent": 58, "width_of_hyperbolic_range_eV": 0.0, "absorption_of_a_small_sphere_in_water_um2_per_um3": {"400 to 700 nm": 33, "700 to 1350 nm": 13}, "mean_interband_ε2_from_800_to_2500_nm": 11}, "ground_state": {"method": "r²SCAN", "program": "dft", "energy_above_hull_meV_per_atom": 45, "magnetic_order": "none"}, "notes_on_the_results": {"notes": ["The free electrons' plasma energy is 4.03 eV (4.1 across c and 3.9 along c). The mean ε₁ first rises through zero at 2.63 eV, but with an ε₂ of 2.8 that is too damped to count as a plasmon. With such a loss a zero counts only if its width is under a fifth of its energy, and this one's width is 0.63 eV. The lowest zero that is sharp, or has little loss, is the plasmon at 9.20 eV.", "Up to 8 eV, the mean ε₂ of the transitions between bands has local peaks of 8.4 at 3.6 eV, 7.0 at 4.7 eV and 4.2 at 7.0 eV. It is already over 1 at 0.3 eV, the lowest energy that is looked at, so no onset is given. A clear window, in which it stays under 1 just above the plasmon, is looked for only where the plasmon lies under 5 eV.", "Between 0.5 and 5 eV, a small sphere of it in water absorbs with its most prominent peak at 2.44 eV, where its cross-section for each volume is 52 μm² per μm³ and ε is −1.6 + 4.1i for the polarisation that absorbs most. By 5 eV that cross-section has risen further, to 78. The sphere's plasmon needs ε₁ near −3.5 and a small ε₂.", "From 3.84 eV to 4.08 eV, ε₁ is negative for one polarisation and positive for another, and that is the widest of several such stretches. But to count as hyperbolic it has to be larger in size than ε₂ in both, and no such range is 0.05 eV wide. Within that stretch it comes nearest at 3.87 eV, where ε is 0.13 + 7.1i across c and −0.14 + 6.8i along c."]}, "run_times": {"this_property": ["r²SCAN single point with independent-particle optics (12 atoms, 243 k-points, 218 bands, k·p interpolation between the k-points): 2.6 min on 4 vCPUs (AMD EPYC)."]}}